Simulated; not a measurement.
{"formula": "Ba2GeN2", "space_group": "Cmce", "property": "optical response and colour of a metal", "method": {"name": "r²SCAN", "program": "dft", "known_error": "In our tests on 21 metals, its reflectance near 633 nm missed the measured one by 4 percentage points in the median, but by 19 to 28 in copper, TiN and AuAl₂, and in an earlier test by 38 in VN."}, "notes": ["The spectrum is that of independent particles, without local fields or spin–orbit coupling. The free electrons' damping isn't calculated, but taken as 0.1 eV. The transitions between bands are smeared by 0.1 eV, and their lifetimes, which would smooth peaks and dips, are left out.", "A reflectance is a flat surface's at normal incidence, and the colour is that of its mirror reflection in daylight. They and ε are means over polarisations. The film is free-standing and has that mean ε, and the sunlight is AM1.5G. The sphere is far smaller than the wavelength, and a value for a range is a mean over photon energy."], "caution": "Some of these results are doubtful; see the notes after them.", "structure": {"cell": {"a": 5.857, "b": 11.849, "c": 12.926}, "sites": [["Ba", "8f", 0, 0.0486, 0.1438], ["Ba", "8f", 0, 0.1453, 0.5628], ["Ge", "8f", 0, 0.2415, 0.3275], ["N", "8f", 0, 0.0876, 0.3596], ["N", "8f", 0, 0.164, 0.9416]], "relaxed_in": "r²SCAN", "starting_structure": "a guess, made by putting other elements into another crystal's structure, and relaxing or resizing it with learned potentials"}, "values": {"unscreened_plasma_energy_of_free_electrons_eV": null, "polarisation_of_plasmon_and_onset": "none, as they are those of the mean ε", "lowest_plasmon_eV": null, "interband_onset_eV": null, "reflectance_percent": {"450 nm": 26, "550 nm": 24, "633 nm": 22, "650 nm": 22}, "permittivity_at_633_nm": {"ε1": 7.2, "ε2": 2.9}, "interband_ε2": {"0.5 eV": 8.1, "0.75 eV": 3.2, "1 eV": 1.1, "1.25 eV": 1.5, "1.5 eV": 2.4, "2 eV": 3.0, "3 eV": 4.9, "5 eV": 4.7}, "colour_CIELAB": {"L*": 56, "a*": -1, "b*": -4, "C*": 4}, "sunlight_absorbed_by_an_opaque_piece_percent": 75, "daylight_through_a_10_nm_film_percent": 65, "width_of_hyperbolic_range_eV": 0.36, "absorption_of_a_small_sphere_in_water_um2_per_um3": {"400 to 700 nm": 8.1, "700 to 1350 nm": 5.5}, "mean_interband_ε2_from_800_to_2500_nm": 2.6}, "ground_state": {"method": "r²SCAN", "program": "dft", "energy_above_hull_meV_per_atom": 38, "magnetic_order": "none"}, "notes_on_the_results": {"notes": ["In this method it is a semimetal, whose few free carriers depend on how the Fermi level is smeared. Their plasma energy comes out about 0.7 eV (1.0 along a, 0.4 along b and 0.6 along c), which is too rough to count as a value, and the plasmon gets none either.", "Up to 8 eV, the mean ε₂ of the transitions between bands has a local peak of 5.7 at 6.8 eV. It is already over 1 at 0.3 eV, the lowest energy that is looked at, so no onset is given.", "At 633 nm, by axis, ε is 4.0 + 0.88i along a, 9.0 + 2.6i along b and 8.4 + 5.3i along c. Depending on the polarisation, it reflects 12% along a, 26% along b and 29% along c, a contrast of 17 points.", "Between 0.5 and 5 eV, a small sphere of it in water absorbs with its most prominent peak at 0.99 eV, where its cross-section for each volume is 19 μm² per μm³ and ε is −3.1 + 1.8i for the polarisation that absorbs most. By 5 eV that cross-section has risen further, to 34. The sphere's plasmon needs ε₁ near −3.5 and a small ε₂.", "From 0.72 eV to 1.08 eV the crystal is hyperbolic: ε₁ is negative for one polarisation and positive for another, and in both larger in size than ε₂. The loss matters least at 0.96 eV, where ε is −3.8 + 2.1i along a, 8.0 + 0.61i along b and 8.5 + 1.0i along c. Its lower end is set by the negative ε₁, and just beyond it ε is −9.5 + 9.6i along a. Its upper end is set by the negative ε₁, and just beyond it ε is −1.0 + 1.2i along a.", "The remaining notes are on the crystal's structure and ground state.", "The ground state's bands, in r²SCAN, touch or overlap only slightly, and that functional can close a real gap."]}, "run_times": {"this_property": ["r²SCAN single point with independent-particle optics (20 atoms, 144 k-points, 166 empty bands, k·p interpolation between the k-points): 1.7 h on 16 vCPUs (AMD EPYC)."]}}